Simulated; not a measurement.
{"defect": "a dangling bond on Si, backed by three Si (a centre of the Pb family)", "passivant": "SH", "place": "0.9 Å into the Si from interface 1, Si(001) under SiO₂", "stack": "SiO₂ on Si(001) (model 3)", "series": ["one dangling bond's passivants (at H106, a dangling bond on Si, backed by three Si (a centre of the Pb family)) in a stack of SiO₂ on Si(001) (model 3), by the passivant", "SH, at the dangling bond that H106 leaves in a stack of SiO₂ on Si(001) (model 3), and in stacks of the same bonding, by the channel's share of Ge"], "model": "The clean cell has 208 atoms and is 10.9 × 10.9 Å in the plane. It repeats 18 Å of Si and 12 Å of amorphous SiO₂, with no vacuum. In the plane the Si has r²SCAN's lattice constant (a = 5.444 Å). The film is one small, fully bonded network of about 2.2 g/cm³, which stands in for the glass. The channel's atoms with one, two and three bonds to O number 2, 5 and 2 at interface 1, and 2, 5 and 0 at interface 2. The cell is one of 48 networks that were annealed by switching bonds under a model of springs, with six H atoms on chosen sorts of site. The learned potential PET-MAD relaxed the lowest, and r²SCAN chose among eight for a low energy, a clean gap, a small field in the channel and a usual density. The cell was aged until 47 anneals and pushes with PET-MAD proposed nothing that r²SCAN put 0.01 eV lower. r²SCAN then relaxed its atoms and its period. A real interface has many local structures, and this is only one. The disorder of so small a cell leaves a built-in field of about 0.5 V/nm in the film, in HSE06, which shifts its levels with depth.", "method": "Plane-wave PAW DFT in our DFT code, with waves that fade out about a cutoff of 510 eV and end at 561, the one k-point (¼, ¼, ¼) and 0.01 eV of Gaussian smearing. The meta-GGA r²SCAN and the screened hybrid HSE06 each relaxed all the atoms, at a fixed lattice. The learned potential PET-MAD, which knows no charge, relaxed 10 starts of the bare defect and 50 with the passivant, and proposed their forms. Rough neutral single points, and then the relaxed states' orbitals, suggested which charges could be stable with the Fermi level between about -1.6 and 2.7 eV on HSE06's scale below. No charge past ±4 was tried, nor past ±2 in a cell that differs from the clean one only by an O atom or an added H. r²SCAN relaxed the likeliest forms, and any that were built by rule, with the charge +1, 0 or −1 when bare and 0 with the passivant. In each charge that the passivated one held, it also relaxed any new form among the lowest two that another learned potential found from those forms and 32 or more distortions. For the passivated defect that search had two rounds, whose starts and forms are counted together, repeats included. The second had more and other distortions, and handed up to twice as many forms to r²SCAN. HSE06 relaxed the lowest of them, and further starts. Each charge's lowest state was then solved again with a free spin and a search for lower electronic states. A charge counts only if it stays at the defect, and its periodic images are removed by this study's own solution of Komsa and Pasquarello's model for layered dielectrics. The single points are only of the charges that HSE06 holds. So small a cell can't show a shallow level. A layer's band edges are calculated apart, in the same functional on a k-mesh, and lined up by the potential at its inner atoms. They are the bulk material's, and lack a thin layer's confinement, though a monolayer's are those of the lone sheet. A crystal's have r²SCAN's shift from spin–orbit coupling, which nothing else has, and a glass's lie in the tails of its bands. No energy has vibrations or temperature.", "known_errors": "Against 10 measured activation energies of H₂'s reaction with dangling bonds and of the H's loss, with zero-point terms, HSE06 was 0.35 eV off on average (16% of their size). That missed our marks, but beat predicting no change between like cases. The others' mean misses were: HISS 0.36 eV (17%), r²SCAN 0.39 eV (18%). At the Si and Ge of a channel, its barriers counted from H₂ in the gas were on average 0.33 eV too low (21%), and its energies to free an H atom 0.48 eV too high (18%). Some of the measured barriers count from H₂ dissolved in the oxide, which could move that first error by 0.1 eV (6%) either way. Those are all in Si, SiGe, SiC or SiO₂, and no other material's, passivant's or step's energy was checked. r²SCAN's anharmonic X–H stretches were on average 2.6% from 12 measured ones, some of them on free surfaces. That failed our check, as it did no better between like cases than predicting no change. Against 10 measured levels of dangling bonds at Si and SiC under SiO₂, HSE06 was 0.58 eV off on average (28% of the gap). That failed our check, as it did no better between like cases than predicting no change. On Si its +1/0 levels were on average 0.31 eV too low (28%), and its 0/−1 levels 0.13 eV too high (12%). On SiC those of a C adatom over a second-layer C, which may not be the measured centre, were 2.01 eV too high (62%). Against 46 measured levels of main-group defects in bulk crystals, placed in the middle of such stacks' channels, HSE06 gave a value for 43, and was 0.13 eV off on average (7% of the gap). That missed our marks, but beat predicting no change between like cases. Against 24 measured levels of transition metals placed likewise, HSE06 was 0.18 eV off on average (13% of the gap). That passed our check. Against 9 measured levels in insulators, which are less surely assigned, HSE06 gave a value for 7, and was 0.54 eV off on average (8% of the insulator's calculated gap), mostly too low. That missed our marks, but beat predicting no change between like cases. Against 36 measured valence offsets at insulators, HSE06 was 0.73 eV off on average (36% of their size), mostly too low. That missed our marks, but beat predicting no change between like cases. HSE06's isotropic hyperfine couplings were a median of 22% from 9 measured ones. That missed our marks, but beat predicting no change between like cases. This stack's HSE06 barrier for holes from Si into amorphous SiO₂, as a mean over its interfaces, is 0.69 eV (15%) under the median of 4 laboratories' measurements. This stack's HSE06 barrier for electrons from the valence edge of Si into amorphous SiO₂, as a mean over its interfaces, is 0.55 eV (13%) under the median of 2 laboratories' measurements. A 4×4 k-mesh moved r²SCAN's formation energies of seven defects by up to 0.03 eV (about 1%) in a stack on Si that is 12 Å wide, and a Si vacancy's by 0.18 eV (about 5%) in one of 11 Å. The search for forms had one round unless the method says two, and it can miss a lower one, above all in a glass. After one round, a harder search put some charge over 0.1 eV lower in r²SCAN in 18 of 70 random defects, by 0.55 eV on average (19% of those formation energies) and up to 1.3. After two, a third round did so in 8 of 50 others, by 0.47 eV on average (23% of those formation energies) and up to 1.0. A state with fewer than two unpaired electrons had our DFT code's light search for lower electronic states, and its standard one lowered none of 180 such states. In 139 defects, VASP's r²SCAN levels on the same structures differed by 0.02 eV on average (0.8% of the first layer's HSE06 gap). In 73 cases drawn at random, a wider search from another seed found a passivated form over 0.1 eV lower in r²SCAN for 21, by up to 3.44 eV (74% of its binding energy). In 69 cases, VASP's r²SCAN binding energy on the same structures differed by 0.03 eV on average (0.5%).", "notes": ["The stack was built round an H atom at this site, so a larger passivant may have less room than one that was there as the insulator grew.", "In each charge the search preferred forms in which the passivant stays as a cap on that atom. One with other bonds can be lower.", "Bare: At a level outside the gap of Si, one of the two charges would in time give its carrier to those bands. It stays at the defect here, since this thin cell's gap is wider or its own atoms hold it.", "With the passivant: No other charge was run, as no form had an orbital at the defect that could take one in that range. This cell can't show a shallow level.", "With the passivant: The defect may have further levels in its own layer's wider gap, since a charge whose orbital lies in the bands of Si can't be kept on it here.", "With the passivant: In charge 0 it lies 0.3 Å into the amorphous SiO₂ from interface 1, Si(001) under SiO₂."], "conventions": "Edges, levels and orbitals count from each functional's own valence edge of Si, where that layer comes nearest to the bare defect. A built-in field makes that edge vary with depth, which moves any energy that changes the charge. A binding energy is what it takes to remove the passivant, and a reaction energy is negative where passivation gives energy off. A solid element has its r²SCAN structure, a dense k-mesh, and no spin unless it's Cr, Mn, Fe, Co or Ni. An energy at an edge or at mid-gap has the Fermi level there in Si, and each defect in its lowest held charge. Atoms keep their numbers in the clean stack, added ones follow those, and z runs across the layers. Each near atom is at its periodic image nearest the defect, so a bond may cross the cell's edge. An IAO charge is an atom's charge in our DFT code's intrinsic atomic orbitals.", "band_edges_eV": {"HSE06": {"Si": {"valence": 0.0, "conduction": 1.13}, "amorphous SiO₂": {"valence": -3.42, "conduction": 4.05}}, "HISS": {"Si": {"valence": 0.0, "conduction": 1.41}, "amorphous SiO₂": {"valence": -3.92, "conduction": 4.62}}, "TASK": {"Si": {"valence": 0.0, "conduction": 1.0}, "amorphous SiO₂": {"valence": -3.24, "conduction": 5.26}}, "r²SCAN": {"Si": {"valence": 0.0, "conduction": 0.76}, "amorphous SiO₂": {"valence": -2.85, "conduction": 3.52}}, "G₀W₀ from HSE06, in the bulk crystal, on HSE06's scale, with no like correction to the defect's levels": {"known_error": "G₀W₀'s edges aren't shown to be better than the hybrids'. It has no vertex terms or vibrations, its gap of Si is 1.41 eV, or 26% over the 1.12 measured at room temperature, and a start from r²SCAN made seven crystals' gaps 6 to 15% narrower.", "Si": {"valence": -0.55, "conduction": 0.86}}}, "binding_energy_eV": {"against a free SH radical": {"with both in charge 0": {"HSE06": 2.88, "HISS": 2.93, "r²SCAN": 3.02}, "at the valence edge": {"HSE06": 2.88, "HISS": 2.86, "r²SCAN": 3.02}, "at mid-gap": {"HSE06": 2.88, "HISS": 2.93, "r²SCAN": 3.02}, "at the conduction edge": {"HSE06": 2.6, "HISS": 2.72, "r²SCAN": 2.85}}}, "reaction_energy_at_mid-gap_eV": {"exchanging atoms with orthorhombic S₈ and H₂ molecules": {"HSE06": -1.53, "HISS": -1.7, "r²SCAN": -1.57}, "from H₂S, giving off 1/2 H₂": {"HSE06": -1.1, "HISS": -1.2, "r²SCAN": -1.29}}, "effect on the gap of Si": {"bare, it has a deep level in the gap; with the passivant, it is neutral across the gap": ["HSE06", "HISS", "r²SCAN"]}, "lowest_held_charges_as_the_Fermi_level_rises_through_that_gap": {"bare": {"HSE06": ["0", "−1"], "HISS": ["+1", "0", "−1"], "TASK": ["0", "−1"], "r²SCAN": ["0", "−1"]}, "passivated": {"HSE06": ["0"], "HISS": ["0"], "r²SCAN": ["0"]}}, "charge_transition_levels_eV": {"bare": {"+1/0": {"HSE06": -0.01, "HISS": 0.08, "TASK": -0.31, "r²SCAN": -0.15}, "0/−1": {"HSE06": 0.85, "HISS": 1.19, "TASK": 0.57, "r²SCAN": 0.59}}, "passivated": "No deep level was found."}, "agreement_of_the_functionals": {"spread_of_the_binding_energy_at_mid-gap": "0.14 eV, or 5% of HSE06's binding energy", "all_give_the_reaction_with_the_elements_one_sign": true, "all_give_one_effect_on_the_gap": true}, "bare_at_mid-gap_in_HSE06": [{"charge": "0", "net_spin_moment_mu_B": 1, "atoms": [{"atom": "Si100", "bonds_angstrom": {"Si105": 2.3, "Si92": 2.311, "Si93": 2.343}, "bond_angles_degrees": [102.0, 113.5, 113.9], "iao_charge": -0.08, "iao_charge_in_the_clean_stack": 0.04}], "largest_move_of_a_host_atom_angstrom": {"within 5 Å": 0.04, "beyond": 0.02}, "hirshfeld_spins": {"Si100": 0.57}, "hyperfine_couplings_MHz": [{"atom": "Si100", "isotope": "Si-29", "isotropic": -283.9, "principal_values": [-422.6, -215.1, -214.2]}, {"atom": "Si103", "isotope": "Si-29", "isotropic": -29.8, "principal_values": [-42.0, -24.3, -23.2]}, {"atom": "Si84", "isotope": "Si-29", "isotropic": -27.3, "principal_values": [-38.1, -22.2, -21.5]}, {"atom": "Si105", "isotope": "Si-29", "isotropic": 20.3, "principal_values": [10.5, 24.2, 26.2]}], "localised_orbitals": [{"eV": 1.25, "spin": "down", "filling": 0.0, "share_on_the_near_atoms": 0.77, "largest_shares": {"Si100": 0.42}}], "included_correction_for_periodic_images_eV": 0.0}], "passivated_in_HSE06": [{"charge": "0", "net_spin_moment_mu_B": 0, "atoms": [{"atom": "S209", "bonds_angstrom": {"H210": 1.343, "Si100": 2.145}, "bond_angles_degrees": [92.3], "iao_charge": -0.25}, {"atom": "H210", "bonds_angstrom": {"S209": 1.343}, "iao_charge": 0.12}, {"atom": "Si100", "bonds_angstrom": {"S209": 2.145, "Si105": 2.296, "Si92": 2.32, "Si93": 2.363}, "bond_angles_degrees": [99.1, 102.4, 111.3, 112.1, 114.3, 116.8], "iao_charge": 0.14, "iao_charge_in_the_clean_stack": 0.04}], "new_bonds_angstrom": {"Si100–S209": 2.15, "S209–H210": 1.34}, "largest_move_of_a_host_atom_angstrom": {"within 5 Å": 0.15, "beyond": 0.1}, "included_correction_for_periodic_images_eV": 0.0, "near_atoms_angstrom": {"S209": [-0.31, 0.73, 0.25], "H210": [-0.63, -0.41, 0.89], "Si100": [0.94, -0.32, -1.14], "Si105": [2.35, -1.36, 0.35], "Si92": [-0.3, -1.69, -2.54], "O174": [2.9, -0.06, 1.21], "O200": [1.69, -2.36, 1.48], "O190": [-2.06, -2.63, 0.14], "Si93": [2.42, 1.07, -2.35], "O107": [-2.16, 2.03, -1.98], "O172": [1.56, 1.82, 2.74], "O192": [-2.47, 0.97, 2.66], "O197": [-2.97, 2.38, 0.5], "O108": [-0.86, 3.7, -0.8], "Si97": [-2.38, 3.13, -0.81], "Si117": [1.46, -2.2, 3.08], "Si131": [-3.4, -2.16, 0.9], "O204": [-2.94, -1.68, 2.38], "O196": [-4.06, -0.87, 0.17], "O183": [-0.07, -2.61, 3.41], "Si134": [-3.09, -0.38, 3.32]}}], "hydrogen's_vibrations_in_r²SCAN": {"charge": "0", "stretches_with_only_that_bond's_atoms_moving_per_cm": [{"bond": "S209–H210", "length_angstrom": 1.346, "with_H": {"harmonic": 2652, "anharmonic_fundamental": 2556}, "with_D": {"harmonic": 1904, "anharmonic_fundamental": 1854}}]}, "run_times": ["r²SCAN relaxation in our DFT code, 11 runs (207 to 209 atoms): 37 to 558 s each on 16 vCPUs (AMD EPYC, Intel Xeon).", "search of the defect's forms with the learned potential PET-MAD, 3 runs (207 to 209 atoms): 245 to 472 s each on 16 vCPUs (AMD EPYC).", "r²SCAN single point with a search for lower states in our DFT code, 5 runs (207 to 209 atoms): 67 to 292 s each on 16 vCPUs (AMD EPYC, Intel Xeon).", "r²SCAN rough single points on the proposed forms in our DFT code, 3 runs (207 to 209 atoms): 13 to 78 s each on 16 vCPUs (AMD EPYC, Intel Xeon).", "HSE06 relaxation in our DFT code (208 atoms): 17 s on one H200.", "HSE06 single point with a search for lower states in our DFT code, 4 runs (207 to 208 atoms): 24 to 36 s each on one H200.", "HSE06 relaxation in our DFT code, 4 runs (207 to 209 atoms): 138 to 348 s each on 16 vCPUs (AMD EPYC).", "HISS single point with a search for lower states in our DFT code, 4 runs (207 to 208 atoms): 42 to 53 s each on one H200.", "TASK single point with a search for lower states in our DFT code, 4 runs (207 to 208 atoms): 72 to 153 s each on 16 vCPUs (AMD EPYC).", "relaxations with a learned potential, and not DFT, 2 runs (209 atoms): 7 to 16 s each on one shared H100.", "HSE06 single point with a search for lower states in our DFT code (209 atoms): 1,003 s on 16 vCPUs (Intel Xeon 6975P-C).", "HISS single point with a search for lower states in our DFT code (209 atoms): 2,930 s on 16 vCPUs (Intel Xeon).", "r²SCAN displacements of hydrogen in our DFT code (209 atoms): 168 s on 16 vCPUs (AMD EPYC)."]}